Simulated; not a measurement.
{"formula": "Na3Cr3TiO8", "space_group": "R-3m", "property": "relaxed structure and formation energy", "method": {"name": "r²SCAN+U (U = 1 eV on Cr and 1.4 eV on Ti)", "program": "dft", "known_error": "On oxides and halides with a U in our tests, it missed measured formation enthalpies by 0.03 eV per atom and volumes by 1% on average. Its competing phases and elements may have used any of our builds. Put on one zero, their energies agreed within 0.13 meV per atom in nine of ten, but about one magnetic run in fifty ended in another state."}, "notes": ["A learned potential took the relaxation's first steps, and DFT finished it. No distortion of lower symmetry was looked for, except any that an order of spins or orbitals brings, so the crystal may be unstable against one.", "The hull is built from a list of measured and predicted phases of these elements, in the same method. Most of those were relaxed by a learned potential and then loosely by DFT, which in a few left the potential's cell as it was.", "The energies of the metals with a U, and of O₂, F₂ and Cl₂, each have a shift that is fitted to measured formation enthalpies.", "A label such as O1 counts that element's sites, in the structure's order.", "The formation energy is relative to bcc Na, Cr's fitted energy, Ti's fitted energy and O₂'s fitted energy.", "Our list of phases has no other structure of this formula, so none was compared.", "Its gap is called direct or indirect in the zone of the magnetic cell, which is twice as large as the crystal's primitive cell and folds its bands.", "In our tests on oxides, the gap in r²SCAN with a U missed measured ones by 0.5 eV on average, and was about as often too wide as too narrow.", "r²SCAN+U can choose the wrong magnetic order, or give one to a crystal that really has none."], "caution": "Some of these results are doubtful; see the notes after them.", "values": {"formation_energy_eV_per_atom": -2.47, "energy_above_hull_meV_per_atom": 12, "band_gap_eV": 2.69, "gap_is_direct": false, "least_direct_gap_eV": 2.77, "density_g_per_cm3": 4.06, "volume_Å3_per_atom": 10.94, "magnetic_order": "antiferromagnetic", "kind_of_order_is_decided_in_this_method": true, "net_moment_μB_per_formula_unit": 0.0, "dimensions_of_bonding": 3, "is_polar": false, "nearest_neighbours_Å": {"Ti–O": 1.96, "Cr–O": 2.01, "Na–O": 2.37}, "neighbours": {"Na": "6 O at 2.37 Å [NaO₆ octahedron, angles 75 to 105°]", "Cr": "6 O at 2.01 Å [CrO₆ octahedron, angles 83 to 97°]", "Ti": "6 O at 1.96 Å [TiO₆ octahedron, angles 85 to 95°]", "O1": "3 Cr at 2.01 Å and 3 Na at 2.37 Å", "O2": "1 Ti at 1.96 Å, 2 Cr at 2.01 Å and 2 Na at 2.37 Å"}, "shortest_distances_of_other_pairs_Å": {"Na–Na": 2.96, "Cr–Cr": 2.96, "Cr–Ti": 2.96, "Na–Cr": 3.2, "Na–Ti": 3.2}, "lowest_mixture_of_other_formulas": [{"formula": "NaCrO2", "space_group": "R-3m", "share_of_atoms": 0.587, "formation_energy_eV_per_atom": -2.273, "structure_is_from": "the Materials Project"}, {"formula": "Na4Ti5O12", "space_group": "P-3", "share_of_atoms": 0.28, "formation_energy_eV_per_atom": -2.972, "structure_is_from": "the Materials Project"}, {"formula": "Cr2O3", "space_group": "R-3c", "share_of_atoms": 0.133, "formation_energy_eV_per_atom": -2.375, "structure_is_from": "the Materials Project"}], "energy_above_that_mixture_meV_per_atom": 12}, "structure": {"cell": {"a": 5.914, "c": 16.247}, "sites": [["Na", "9d", 0.5, 0, 0.5], ["Cr", "9e", 0.5, 0, 0], ["Ti", "3a", 0, 0, 0], ["O", "6c", 0, 0, 0.2682], ["O", "18h", 0.1629, 0.8371, 0.0639]], "relaxed_in": "r²SCAN+U (U = 1 eV on Cr and 1.4 eV on Ti)", "before_relaxation": {"source": "a calculated one, made by putting other elements into a structure from the Materials Project or the Crystallography Open Database and relaxing it with the learned potential PET-OMat", "space_group": "R-3m", "cell": {"a": 6.018, "c": 16.5}, "sites": [["Na", "9d", 0.5, 0, 0.5], ["Cr", "9e", 0.5, 0, 0], ["Ti", "3a", 0, 0, 0], ["O", "6c", 0, 0, 0.269], ["O", "18h", 0.1618, 0.8382, 0.0635]]}}, "notes_on_the_results": {"notes": ["Through its 6 O, Na shares edges with 4 Na, 4 Cr and 2 Ti, and corners with 6 Cr. Through its 6 O, Cr shares edges with 4 Na, 4 Cr and 2 Ti, and corners with 6 Na. Through its 6 O, Ti shares edges with 6 Na and 6 Cr.", "The relaxed crystal is itself among the listed phases, one from Alexandria.", "In its magnetic order, a distortion shifts atoms by up to 0.02 Å, which is averaged out in the structure that is given.", "Occupations of the d shells' natural orbitals, out of 1 for each spin, with U = 1 eV on Cr and 1.4 eV on Ti: Cr, majority 0.98 × 3, 0.31 × 2 and minority 0.24 × 2, 0.10 × 2, 0.09; Ti, 0.31 × 2, 0.17, 0.16 × 2 in both spins."]}, "run_times": {"relaxation_and_ground_state": ["r²SCAN+U single point, 11 runs: from 7 s (15 atoms, 4×4×4 k-mesh, light settings) to 4.9 min (30 atoms, 160 k-points, spin-polarised) on 4 vCPUs (Intel Xeon), summing to 8.1 min.", "r²SCAN+U single point (30 atoms, 32 k-points, spin-polarised, light settings): 6 s on 16 vCPUs (Intel Xeon).", "r²SCAN+U relaxation, 3 runs (spin-polarised): from 19 s (15 atoms, 4×4×4 k-mesh, 6 steps) to 2.0 min (30 atoms, 36 k-points, 6 steps) on 4 vCPUs (Intel Xeon Platinum 8488C), summing to 2.8 min.", "r²SCAN+U single point with band energies (30 atoms, 160 k-points, bands at 76 k-points, spin-polarised): 57 s on 16 vCPUs (Intel Xeon).", "r²SCAN+U single point with band energies, 2 runs (30 atoms, 160 k-points, spin-polarised): 73 s (bands at 10 k-points) and 2.1 min (bands at 37 k-points) on 4 vCPUs (AMD EPYC).", "Together these used 74 vCPU-minutes."]}}